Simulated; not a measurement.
{"formula": "C5H6N4O5", "space_group": "P2_1/c", "property": "Bader charges", "method": {"name": "r²SCAN+rVV10, with Bader's analysis of the density", "program": "our DFT code", "known_error": "In our tests on over 100 crystals, our DFT code's and VASP's mean charges of an element differed by 0.01 e in the median, and by about 0.3 e at most, in perchlorates, where our DFT code's match a calculation with all the electrons."}, "notes": ["Sites are numbered by element in the order of the structure's list, and are given only where an element's atoms differ by 0.05 e or more.", "A Bader charge is not an oxidation state: in a salt it's usually smaller, and in an alloy it also counts how the atoms share the space.", "Our own script averages the atoms' charges, and gives any maximum of the density on a bond between two like atoms of a non-metal or metalloid to those atoms.", "The remaining notes are on the crystal's structure and ground state.", "In a crystal of molecules, the gap in r²SCAN+rVV10 was typically 35 to 45% narrower than by G₀W₀ in our tests."], "structure": {"cell": {"a": 7.49, "b": 8.679, "c": 11.189, "beta": 96.03}, "sites": [["C", "4e", 0.1749, 0.0183, 0.117], ["C", "4e", 0.2047, 0.1335, 0.0333], ["C", "4e", 0.2185, 0.6313, 0.5911], ["C", "4e", 0.2804, 0.0921, 0.9279], ["C", "4e", 0.3172, 0.5595, 0.4069], ["H", "4e", 0.1172, 0.0417, 0.1994], ["H", "4e", 0.1991, 0.7258, 0.6513], ["H", "4e", 0.2213, 0.1308, 0.4877], ["H", "4e", 0.3083, 0.717, 0.9689], ["H", "4e", 0.3111, 0.1787, 0.8637], ["H", "4e", 0.3734, 0.5985, 0.3267], ["O", "4e", 0.0248, 0.222, 0.7081], ["O", "4e", 0.0936, 0.001, 0.6329], ["O", "4e", 0.3109, 0.527, 0.9275], ["O", "4e", 0.4813, 0.12, 0.3308], ["O", "4e", 0.5049, 0.6289, 0.8203], ["N", "4e", 0.0912, 0.142, 0.6341], ["N", "4e", 0.1654, 0.212, 0.5418], ["N", "4e", 0.2849, 0.6676, 0.4881], ["N", "4e", 0.436, 0.5113, 0.8582]], "relaxed_in": "r²SCAN+rVV10", "starting_structure": "a measured one from the Crystallography Open Database"}, "values": {"mean_charges_e": {"C": 0.3, "H": 0.3, "O": -0.54, "N": -0.15}, "charges_of_unlike_sites_e": {"C1": 0.05, "C2": 0.42, "C3": 0.51, "C4": 0.03, "C5": 0.48, "H1": 0.17, "H2": 0.17, "H3": 0.56, "H4": 0.55, "H5": 0.16, "H6": 0.2, "O1": -0.5, "O2": -0.48, "O3": -0.64, "O4": -0.54, "O5": -0.54, "N1": 0.72, "N2": -0.82, "N3": -1.38, "N4": 0.88}, "mean_basin_volumes_Å3": {"C": 9.5, "H": 3.9, "O": 14.8, "N": 9.0}}, "ground_state": {"method": "r²SCAN+rVV10", "program": "our DFT code", "energy_above_hull_meV_per_atom": 531, "magnetic_order": "none"}, "notes_on_the_results": {"notes": ["The remaining notes are on the crystal's structure and ground state.", "Its volume ends 7% smaller than in the measured structure from which it began. The calculation leaves out thermal and zero-point expansion."]}, "run_times": {"this_property": ["Our DFT code, r²SCAN+rVV10 single point with Bader charges (80 atoms, 60 k-points): 80 s on 16 vCPUs (Intel Xeon)."]}}